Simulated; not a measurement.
{"formula": "Ba12SrAu5", "space_group": "Immm", "property": "Mössbauer parameters", "of": {"nucleus": "197Au"}, "method": {"name": "r²SCAN", "program": "dft", "known_error": "Those of linear gold(I) were 11 to 38% too small, and those of square-planar gold(III) up to 1.9 mm/s off, most of all where the measured one is near zero. These runs use the DFT code's usual PAW data, as the ground state did."}, "notes": ["The hyperfine field rests on the calculated magnetic order, leaves out its orbital and dipolar parts, which can be as large, and isn't given as a value. It has hardly been tested at this nucleus, and may be several times off.", "Spin–orbit coupling is left out, which can move the gradients at and beside Au. In our tests it moved some heavy elements' by next to nothing, and Bi's in Bi₂Se₃ by over half.", "The gradients are those of the magnetic state, whose order, uneven filling of the orbitals or slight distortion can give a site a gradient or an asymmetry that the structure's symmetry forbids.", "The line was fitted to shifts from −1.47 to +2.45 mm/s, so one outside that range may be further off."], "caution": "The crystal's structure or ground state is in some doubt; see the notes after the results.", "structure": {"cell": {"a": 11.474, "b": 12.048, "c": 12.343}, "sites": [["Ba", "8l", 0, 0.1831, 0.3088], ["Ba", "8m", 0.3213, 0, 0.1731], ["Ba", "8n", 0.1943, 0.3281, 0], ["Sr", "2a", 0, 0, 0], ["Au", "2c", 0.5, 0.5, 0], ["Au", "4h", 0, 0.3689, 0.5], ["Au", "4j", 0.5, 0, 0.3785]], "relaxed_in": "r²SCAN", "starting_structure": "a calculated one from the Alexandria database"}, "values": {"sites": {"Au1": {"isomer_shift_mm_per_s": null, "quadrupole_splitting_mm_per_s": -4.24, "Vzz_1e21_V_per_m2": -40.0, "asymmetry": 0.03, "Vzz_axis": "along a", "contact_hyperfine_field_T": null}, "Au2": {"isomer_shift_mm_per_s": null, "quadrupole_splitting_mm_per_s": 2.0, "Vzz_1e21_V_per_m2": 18.8, "asymmetry": 0.06, "Vzz_axis": "along c", "contact_hyperfine_field_T": null}, "Au3": {"isomer_shift_mm_per_s": null, "quadrupole_splitting_mm_per_s": 2.06, "Vzz_1e21_V_per_m2": 18.6, "asymmetry": 0.5, "Vzz_axis": "along a", "contact_hyperfine_field_T": null}}}, "ground_state": {"method": "r²SCAN", "program": "dft", "energy_above_hull_meV_per_atom": 43, "magnetic_order": "ferromagnetic"}, "notes_on_the_results": {"notes": ["The parameters are for atoms at rest. Velocities are for the γ ray of 77.3 keV. The splitting has the sign of eQVzz, for the ground level's tabulated quadrupole moment Q of +547 mb (Stone, IAEA, INDC(NDS)-0833, 2021). A site's number counts its element's sites in the structure's order.", "At Au1 the isomer shift comes out as +7.24 mm/s.", "At Au1 the calculation gives a contact hyperfine field of −15.1 T, counted as positive along the crystal's net spin moment.", "At Au2 the isomer shift comes out as +7.35 mm/s.", "At Au2 the calculation gives a contact hyperfine field of +4.9 T, counted as positive along the crystal's net spin moment.", "At Au3 the isomer shift comes out as +7.19 mm/s.", "At Au3 the calculation gives a contact hyperfine field of +14.0 T, counted as positive along the crystal's net spin moment.", "The isomer shift is against a source in Pt, from the density at the nucleus by a straight line that is fitted to the measured shifts of 12 sites. It misses those by nearly a fifth of their range, so the shift isn't given as a value.", "The remaining notes are on the crystal's structure and ground state.", "DFT often gives a metal weak moments that the real one lacks, so this one's may not be real."]}, "run_times": {"this_property": ["r²SCAN single point with electric field gradients (18 atoms, 6×6×6 k-mesh, spin-polarised): 5.7 min on 16 vCPUs (Intel Xeon).", "r²SCAN single point with electric field gradients on a coarser k-mesh as a check (18 atoms, 96 k-points, spin-polarised): 4.6 min on 16 vCPUs (Intel Xeon).", "Together these used 2.7 vCPU-hours."]}}